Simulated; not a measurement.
{"material": "Al0.75Sc0.25N with Hf on 6.25% of the cation sites and compensating vacancies on 2.08% of the cation sites, as a (0001) film at +2% biaxial strain", "series": ["Al0.75Sc0.25N with 3 Hf on cation sites and 1 cation vacancy, in a cell of 48 formula units, as a film: the strain changes", "Al0.75Sc0.25N with 3 X on cation sites and 1 cation vacancy, in a cell of 48 formula units, as a film at +2% strain: the element X changes"], "method": "Plane-wave PAW DFT in our DFT code, with static nuclei, in a neutral periodic cell of 48 formula units, Al32Sc12Hf3N48. Structures were searched with the learned potential PET-MAD, which also proposed the steps, and relaxed on r²SCAN+rVV10's forces at the k-point (¼, ¼, ¼). Values in r²SCAN, PBEsol and LDA are each relaxed again in that functional, on its own lattice, and HSE06's are single points on the r²SCAN+rVV10 structures. Energies, gaps and charges are taken on four k-points that include Γ, after a search for lower electronic states, which also tries spin in the main method, and in the others if the gap is narrow. A gap is between the last filled and the first empty level there, a defect's included. The smooth cutoff is centred at 570 eV, or 510 eV in HSE06. The film is a bulk cell with no surfaces, whose plane is held at this strain from the same composition's stress-free wurtzite phase (positive is tensile). Its height is free. The cations are in one fixed quasi-random arrangement. Coordinations are Hoppe's effective ones, with their weighted bond lengths. The dopants' and vacancies' sites aren't searched again in the reversed state, so it can differ in energy. Uniform reversal is a climbing elastic band on which the columns of atoms along c are held in step. The atoms are otherwise free. A barrier is its top over the starting state. That top wasn't tested for a second unstable direction, so a lower way may lie beside it. The polarisation is half the charge that a reversal moves along c, by Berry phases. Those phases, and the images' and the reversed state's energies, are at (¼, ¼, ¼). The steepest slope is the field along c at which the band's own path would run downhill throughout. Nothing is relaxed in a field, so it only estimates the intrinsic coercive field. Real films switch by nuclei and moving walls, at lower fields. The free path holds no atoms, and its barrier depends on the cell's size. It was searched with PET-MAD, on which its way between the saddles rests. The other methods have only the saddle that is highest in the main one.", "known_errors": ["The checks against measurements give mean differences, for r²SCAN+rVV10 unless another method is named. Our marks were set beforehand. A value's is in brackets, and changes between compositions or stresses have to be within 50% of their size, with 80% going the right way.", "The polarisation, against the remanent one of AlScN, AlBN, AlYN, AlGdN, GaScN and ZnMgO films: 7% off on 15 values (mark 10%); the changes are 37% off; 6 of 6 go the right way. This met our marks.", "The steepest slope of a uniform reversal's energy against its polarisation, in stress-free cells, against alloy films' coercive fields: 4.0 times as large on 9 values (mark 50%). This missed our marks. In clamped AlScN it's 6 times. Films switch by nuclei and moving walls.", "That slope's relative changes, against those of coercive fields: the changes are 39% off; 12 of 14 go the right way. This met our marks.", "Barriers have no measured values. Other dopants weren't checked, nor the effects of vacancies.", "VASP's r²SCAN+rVV10 differs by 1% on 6 barriers (of 228 meV per formula unit on average).", "In undoped crystals, on 24 barriers (of 409 meV per formula unit on average), the differences from the RPA are 3% for r²SCAN+rVV10, 4% for r²SCAN, 8% for PBEsol, 4% for LDA and 2% for HSE06.", "The free path is searched twice, the second time harder, and the lower sound one is kept. ", "Our DFT code warns that the Berry phases' mesh is coarse, but 2×2×4 k-points changed 7 polarisations by 0.2% at most.", "Another quasi-random arrangement of the dopants changed 12 uniform barriers by 4% on average, and 19 meV per formula unit at most."], "doubts": ["Some of these results are doubtful; see the notes after them."], "starting_state": {"r²SCAN+rVV10": {"a_A": 3.339, "c_A": 4.802, "c_over_a": 1.438, "mean_u": 0.4158, "least_and_most_buckling_of_a_column_A": [0.05, 0.52], "volume_per_cation_site_A3": 23.18, "by_element": {"Al": {"coordination": 4.0, "bond_A": 1.916, "bader_charge_e": 2.49}, "Sc": {"coordination": 4.2, "bond_A": 2.11, "bader_charge_e": 1.9}, "Hf": {"coordination": 4.5, "bond_A": 2.099, "bader_charge_e": 2.37}, "N": {"coordination": 3.7, "bond_A": 1.959, "bader_charge_e": -2.29}}, "mean_stress_in_the_plane_GPa": 5.6}, "gap_eV": {"r²SCAN+rVV10": 2.8, "HSE06": 3.64}}, "uniform_reversal": {"by the layered hexagonal structure": {"motion": "Each buckled layer flattens, and buckles the other way.", "barrier_meV_per_formula_unit": {"r²SCAN+rVV10": 99.1, "r²SCAN": 108.8, "HSE06": 100.4}, "polarisation_uC_per_cm2": {"r²SCAN+rVV10": 86.8, "r²SCAN": 88.5}, "steepest_slope_as_a_field_there_and_back_MV_per_cm": {"r²SCAN+rVV10": [12.6, 11.8], "r²SCAN": [13.4, 12.7]}, "reversed_state's_energy_meV_per_formula_unit": {"r²SCAN+rVV10": 8.1, "r²SCAN": 7.9}, "r²SCAN+rVV10": {"anions'_mean_travel_against_the_cations_A": 0.811, "effective_charge_of_an_anion_over_that_travel_e": -3.1, "images": {"charge_switched_uC_per_cm2": [0.0, 6.8, 15.4, 26.4, 41.6, 62.5, 88.0, 110.4, 129.9, 145.5, 157.2, 166.3, 173.6], "energy_meV_per_formula_unit": [0.0, 5.2, 19.0, 39.1, 63.8, 87.9, 98.7, 90.5, 70.3, 46.8, 26.9, 13.1, 8.1], "largest_force_left_eV_per_A": 0.03}}, "top": {"r²SCAN+rVV10": {"a_A": 3.339, "c_A": 4.402, "c_over_a": 1.318, "mean_u": 0.5005, "least_and_most_buckling_of_a_column_A": [-0.03, 0.04], "volume_per_cation_site_A3": 21.25, "by_element": {"Al": {"coordination": 4.0, "bond_A": 1.915, "bader_charge_e": 2.52}, "Sc": {"coordination": 4.6, "bond_A": 2.078, "bader_charge_e": 1.87}, "Hf": {"coordination": 4.7, "bond_A": 2.062, "bader_charge_e": 2.34}, "N": {"coordination": 4.0, "bond_A": 1.958, "bader_charge_e": -2.29}}, "mean_stress_in_the_plane_GPa": -10.7}, "gap_eV": {"r²SCAN+rVV10": 1.99, "HSE06": 2.78}}}}, "lowest_free_path_found": {"search": "PET-MAD relaxed 10 paths, towards 1 reversed state. The one that was kept, by its r²SCAN+rVV10 top, began as the route by the layered hexagonal structure, taken by single columns. It has 14 high summits in PET-MAD, of which r²SCAN+rVV10 refined 1.", "barrier_meV_per_formula_unit": {"r²SCAN+rVV10": 37.6, "r²SCAN": 38.0, "PBEsol": 32.1, "HSE06": 36.1}, "r²SCAN+rVV10": {"barrier_eV_per_cell": 1.8, "barrier_over_the_lowest_uniform_one": 0.38, "columns_at_the_top": {"under a fifth of the way": 13, "on their way": 1, "over four fifths of the way": 10}}, "top": {"r²SCAN+rVV10": {"a_A": 3.339, "c_A": 4.75, "c_over_a": 1.423, "mean_u": 0.4886, "least_and_most_buckling_of_a_column_A": [-0.49, 0.48], "volume_per_cation_site_A3": 22.93, "by_element": {"Al": {"coordination": 3.9, "bond_A": 1.909, "bader_charge_e": 2.5}, "Sc": {"coordination": 4.3, "bond_A": 2.112, "bader_charge_e": 1.9}, "Hf": {"coordination": 4.7, "bond_A": 2.103, "bader_charge_e": 2.38}, "N": {"coordination": 3.7, "bond_A": 1.952, "bader_charge_e": -2.29}}, "mean_stress_in_the_plane_GPa": 2.5}, "gap_eV": {"r²SCAN+rVV10": 2.66, "HSE06": 3.48}}}, "changes": {"from": "Al0.75Sc0.25N with Hf on 6.25% of the cation sites and compensating vacancies on 2.08% of the cation sites, as a (0001) film at 0% biaxial strain", "the barrier to uniform reversal by the layered hexagonal structure, in meV per formula unit": {"r²SCAN+rVV10": -99.5, "r²SCAN": -98.9, "HSE06": -98.0, "methods_agree_on_the_sign": "yes among these, but the wurtzite phase isn't kept in LDA, and there is no value in PBEsol"}, "the barrier on the lowest free path found, in meV per formula unit": {"r²SCAN+rVV10": -19.7, "r²SCAN": -18.4, "PBEsol": -20.4, "HSE06": -18.7, "methods_agree_on_the_sign": "yes among these, but the wurtzite phase isn't kept in LDA"}, "the polarisation that reverses by the layered hexagonal structure, in μC/cm²": {"r²SCAN+rVV10": -15.0, "r²SCAN": -14.1, "methods_agree_on_the_sign": "yes among these, but the wurtzite phase isn't kept in LDA, and there is no value in PBEsol"}}, "r²SCAN+rVV10_structure_at_the_top_by_the_layered_hexagonal_structure": {"cell_A": [[10.017, 0.0, 0.0], [0.0, 11.567, 0.0], [0.0, 0.0, 8.804]], "fractional_positions": {"Al": "0.9976 0.0045 0.9787; 0.1565 0.2533 0.9789; 0.0011 0.1623 0.2303; 0.1686 0.4089 0.2259; 0.9975 0.0005 0.4779; 0.1579 0.2502 0.4752; 0.9969 0.1631 0.7258; 0.1630 0.4164 0.7268; 0.0015 0.4950 0.9807; 0.1615 0.9239 0.2297; 0.0041 0.4958 0.4748; 0.1630 0.7542 0.4851; 0.9961 0.6678 0.7249; 0.1591 0.9197 0.7261; 0.3288 0.1709 0.2296; 0.5006 0.4099 0.2454; 0.5031 0.2429 0.4730; 0.3296 0.4964 0.9765; 0.5042 0.7521 0.9752; 0.5014 0.9217 0.2310; 0.5027 0.7598 0.4863; 0.5032 0.9187 0.7272; 0.8391 0.2441 0.9852; 0.6673 0.1604 0.2334; 0.6712 0.9974 0.4785; 0.8366 0.2368 0.4732; 0.6708 0.1582 0.7227; 0.8328 0.7539 0.9680; 0.8359 0.9225 0.2336; 0.8342 0.7586 0.4921; 0.6718 0.6756 0.7115; 0.8384 0.9195 0.7246", "Sc": "0.1608 0.7525 0.9699; 0.3289 0.0021 0.9798; 0.5031 0.2519 0.9802; 0.3302 0.9986 0.4771; 0.3264 0.1731 0.7247; 0.5118 0.4177 0.6990; 0.3373 0.6682 0.2260; 0.3297 0.4965 0.4723; 0.3359 0.6690 0.7264; 0.6734 0.9953 0.9790; 0.8284 0.4074 0.2489; 0.6646 0.6663 0.2625", "Hf": "0.9965 0.6688 0.2332; 0.8374 0.4124 0.7132; 0.6677 0.5077 0.9813", "N": "0.9990 0.0018 0.2299; 0.1615 0.2474 0.2282; 0.0019 0.1604 0.4772; 0.1563 0.4095 0.4757; 0.9997 0.0025 0.7282; 0.1453 0.2575 0.7278; 0.9996 0.1658 0.9807; 0.1635 0.4169 0.9790; 0.0102 0.4934 0.2292; 0.1632 0.7632 0.2306; 0.9991 0.6645 0.4817; 0.1509 0.9129 0.4776; 0.0094 0.5078 0.7275; 0.1518 0.7570 0.7261; 0.9842 0.6571 0.9782; 0.1528 0.9236 0.9795; 0.3309 0.0037 0.2296; 0.5014 0.2424 0.2329; 0.3272 0.1769 0.4745; 0.4963 0.4016 0.4702; 0.3300 0.9907 0.7269; 0.5142 0.2405 0.7233; 0.3184 0.1778 0.9805; 0.4922 0.4242 0.9779; 0.3324 0.4866 0.2224; 0.5005 0.7641 0.2319; 0.3323 0.6826 0.4805; 0.5101 0.9195 0.4805; 0.3244 0.4927 0.7283; 0.5113 0.7583 0.7303; 0.3424 0.6627 0.9779; 0.4984 0.9099 0.9794; 0.6685 0.9979 0.2346; 0.8338 0.2315 0.2337; 0.6687 0.1603 0.4757; 0.8578 0.3982 0.4805; 0.6707 0.9961 0.7243; 0.8321 0.2337 0.7254; 0.6804 0.1686 0.9821; 0.8456 0.4062 0.9748; 0.6568 0.4935 0.2161; 0.8333 0.7643 0.2338; 0.6690 0.6897 0.4911; 0.8370 0.9208 0.4822; 0.6795 0.5159 0.7389; 0.8393 0.7554 0.7262; 0.6695 0.6831 0.9735; 0.8494 0.9115 0.9776"}}, "notes_on_the_results": {"doubts": ["In LDA, the wurtzite phase had 1 of its 24 columns turn over. It ended with a mean buckling of 0.34 Å, 2 columns flat, and its atoms 0.14 Å rms sideways from their sites.", "In PBEsol, the reversed state of the route by the layered hexagonal structure had 1 of its 24 columns turn back. It ended with a mean buckling of 0.34 Å the reversed way, 1 column flat, and its atoms 0.14 Å rms sideways from their sites."]}, "run_times": ["one route's r²SCAN+rVV10 relaxations and elastic bands in our DFT code, with starts and steps from PET-MAD (95 atoms): 722 s on 8 vCPUs (AMD EPYC 9755).", "a search for paths with PET-MAD, and its r²SCAN+rVV10 saddles in our DFT code, 2 runs (95 atoms): 2,028 to 6,211 s each on 16 vCPUs (Intel Xeon 6975P-C, Intel Xeon Platinum 8488C).", "r²SCAN+rVV10 single points in our DFT code, with a search for lower electronic states and Bader charges (95 atoms): 634 s on 8 vCPUs (AMD EPYC 9755).", "the phases, bands and saddle relaxed again in r²SCAN, in our DFT code, with steps from PET-MAD (95 atoms): 460 s on 8 vCPUs (AMD EPYC 9755).", "r²SCAN single points in our DFT code, with a search for lower electronic states (95 atoms): 251 s on 8 vCPUs (AMD EPYC 9755).", "the phases, bands and saddle relaxed again in PBEsol, in our DFT code, with steps from PET-MAD (95 atoms): 173 s on 8 vCPUs (AMD EPYC 9755).", "PBEsol single points in our DFT code, with a search for lower electronic states (95 atoms): 56 s on 8 vCPUs (AMD EPYC 9755).", "the phases, bands and saddle relaxed again in LDA, in our DFT code, with steps from PET-MAD (95 atoms): 107 s on 8 vCPUs (AMD EPYC 9755).", "LDA single points in our DFT code, with a search for lower electronic states (95 atoms): 13 s on 8 vCPUs (AMD EPYC 9755).", "HSE06 single points in our DFT code, with a search for lower electronic states (95 atoms): 29 s on one H100.", "r²SCAN+rVV10 single points in our DFT code, with a search for lower electronic states and Berry phases (95 atoms): 519 s on 8 vCPUs (AMD EPYC 9755).", "r²SCAN single points in our DFT code, with a search for lower electronic states and Berry phases (95 atoms): 491 s on 8 vCPUs (AMD EPYC 9755)."]}